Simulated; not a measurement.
{"formula": "HfHSeI", "space_group": "R3m", "property": "effective masses", "method": {"name": "r²SCAN+rVV10 without spin–orbit coupling or phonons, as the bare bands' conductivity masses, averaged over each edge's carriers at 300 K", "program": "The DFT code and BoltzTraP2 26.3.1", "known_error": "In our tests against HSE06 with spin–orbit coupling, r²SCAN's mean masses were 8% off for the electrons of 12 semiconductors and 13% off for the holes of nine, which were mostly too light."}, "notes": ["A carrier's mass is the harmonic mean over directions.", "The distance to the next band is the least at one k-point, among the states within 0.1 eV of the edge.", "Spin–orbit coupling on its heavy atoms can change the masses markedly.", "Coordinates of k are in the reciprocal axes of the conventional cell.", "The remaining notes are on the crystal's structure and ground state.", "The gap in r²SCAN+rVV10 is typically 20 to 30% too narrow, by our tests.", "With spin–orbit coupling a gap in r²SCAN+rVV10 is usually too narrow, so it needn't be nearer the real one than the gap without."], "structure": {"cell": {"a": 3.66, "c": 21.217}, "sites": [["Hf", "3a", 0, 0, 0], ["H", "3a", 0, 0, 0.3401], ["Se", "3a", 0, 0, 0.5885], ["I", "3a", 0, 0, 0.7665]], "relaxed_in": "r²SCAN+rVV10", "starting_structure": "a calculated one from the Alexandria database"}, "values": {"electron_mass_mₑ": 0.8, "electron_masses_by_direction_mₑ": {"in the ab plane": 1.5, "along c": 0.41}, "electron_density_of_states_mass_mₑ": 4.3, "effective_density_of_conduction_states_at_300_K_per_cm3": 2.3e+20, "conduction_bottom_at": "near k = (0.22, 0.01, 0.03)", "distance_to_the_next_conduction_band_eV": 0.53, "hole_mass_mₑ": 0.88, "hole_masses_by_direction_mₑ": {"in the ab plane": 0.75, "along c": 1.4}, "hole_density_of_states_mass_mₑ": 2.7, "effective_density_of_valence_states_at_300_K_per_cm3": 1.1e+20, "valence_top_at": "near k = (0.07, 0.02, 1.5)", "distance_to_the_next_valence_band_eV": 0.73}, "ground_state": {"method": "r²SCAN+rVV10", "program": "dft", "energy_above_hull_meV_per_atom": 0, "magnetic_order": "none"}, "run_times": {"this_property": ["r²SCAN+rVV10 single point with band energies, 7 runs (4 atoms, 128 k-points): from 7 s (bands at 122 k-points) to 16 s (bands at 320 k-points) on 4 vCPUs (AMD EPYC), summing to 77 s.", "BoltzTraP2, band interpolation and Boltzmann transport (4 atoms, 2 bands, 672 irreducible k-points): 37 s on 4 vCPUs (Intel Xeon).", "Together these used 7.6 vCPU-minutes."]}}